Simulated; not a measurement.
{"formula": "PbOsCl6", "space_group": "C2/c", "property": "band gap", "method": {"name": "HSE06, without phonons or spin–orbit coupling", "program": "dft", "known_error": "In our one test on a magnet of a 4d or 5d metal HSE06's gap was about 2 eV wider than the measured one, and in 44 magnetic insulators of 3d metals it missed by 0.7 eV on average."}, "notes": ["Whether the gap is direct is judged in the zone of the magnetic cell, which is twice as large as the crystal's primitive cell and folds its bands.", "Spin–orbit coupling, which is left out, may change this gap.", "The remaining notes are on the crystal's structure and ground state.", "The magnetic orders were compared without spin–orbit coupling, which is strong on Os, and can change which is lowest.", "r²SCAN+rVV10 can choose the wrong magnetic order, or give one to a crystal that really has none."], "caution": "The crystal's structure or ground state is in some doubt; see the notes after the results.", "values": {"band_gap_eV": 1.68, "gap_type": "direct", "least_direct_gap_eV": 1.68, "band_gap_with_spin_orbit_eV": null}, "structure": {"cell": {"a": 9.486, "b": 8.068, "c": 10.347, "beta": 85.94}, "sites": [["Pb", "4e", 0, 0.013, 0.25], ["Os", "4c", 0.25, 0.25, 0], ["Cl", "8f", 0.0303, 0.3286, 0.0854], ["Cl", "8f", 0.1782, 0.2825, 0.7885], ["Cl", "8f", 0.1788, 0.0285, 0.5004]], "relaxed_in": "r²SCAN+rVV10", "starting_structure": "a calculated one from the Alexandria database"}, "ground_state": {"method": "r²SCAN+rVV10", "program": "dft", "energy_above_hull_meV_per_atom": 0, "band_gap_eV": 0.58, "band_gap_with_spin_orbit_eV": 0.56, "magnetic_order": "antiferromagnetic"}, "notes_on_the_results": {"notes": ["HSE06 with spin–orbit coupling isn't set up here for magnets. The change that the coupling makes in r²SCAN+rVV10 would leave a gap of 1.66 eV, but what it does to this partly filled shell there needn't hold in HSE06.", "The remaining notes are on the crystal's structure and ground state.", "The crystal's relaxation moved far from the starting structure.", "The ground state's band edges weren't searched for again with spin–orbit coupling, so its gap with that may be too wide."]}, "run_times": {"this_property": ["HSE06 single point with band energies (32 atoms, 12 k-points, bands at 6 k-points, spin-polarised): 79 s on 32 vCPUs (Intel Xeon)."]}}